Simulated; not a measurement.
{"material": "5 layers of H-MoTe₂, stacked as AbA CaC AbA BcB CaC", "series": ["5 layers of H-MoTe₂: the stacking changes"], "method": "Plane-wave PAW DFT in VASP, with static nuclei and a dipole correction, for a free-standing stack. It's relaxed in r²SCAN+rVV10 at 380 eV and 12×12 k-points, and again in each of rev-vdW-DF2, optB86b-vdW and LDA, on that method's own lattice. The lattice is the lone layer's. HSE06-D3(BJ) gives single points on the r²SCAN+rVV10 structures, at 350 eV and 6×6 k-points. Levels are generalised Kohn–Sham ones, on the mesh and the lines of symmetry, or for HSE06 on its mesh and at the main method's edges and valleys. Spin–orbit coupling is left out unless it's named, and starts with spin were tried in r²SCAN+rVV10. Each layer's type of structure is assumed, and it may never have been made in that form. The stacking is chosen, and keeps its threefold symmetry. It needn't be the lowest. The FFT grids are set by hand, so that compared runs share them, and VASP warns wherever one is under its accurate size.", "definitions": "A stacking's letters are its planes' sites from the bottom, with capitals for the anions and a space between layers. Two layers are parallel if the sites run the same way from the first plane of each to its second. The binding energy is against the layers alone on the same lattice, per area of one interface, and a spacing is between the facing planes of atoms. The potential's step is the electrostatic potential in the vacuum above less that below, and so is positive where the dipole points up. An electron's vacuum level is that much higher below than above. The polarisation is the dipole per area, which is ε₀ times the step. The moved electrons are those that cross the middle of a gap as the layers are put together.", "known_errors": ["Against measurements, r²SCAN+rVV10's mean absolute error, as a share of their mean, is 16% for the steps of BN's and four dichalcogenides' parallel stacks of 2 to 6 layers (chiefly Wang et al., arXiv:2108.07659, and Cao et al., arXiv:2407.20303; 14 values, mostly too low; 18% in changes between like cases, with 13 of 16 the right way; mark met); 0.3% for hexagonal layers' lattice constants, against their bulk crystals' (11 values, mostly too high; 2.2% in changes between like cases, with 53 of 53 the right way; mark met); 1.6% for the distances between layers' middles, against their bulk crystals' (13 values, mostly too high; 3.4% in changes between like cases, with 67 of 67 the right way; mark met). The marks are our own, and were set beforehand.", "r²SCAN+rVV10's steps are 10% off measured ones in bilayers and 20% in thicker stacks, for BN and dichalcogenides. It puts MoS₂'s above those of WS₂, MoSe₂ and WSe₂, where the one study of all four puts it lowest.", "The LDA has no long-range dispersion. Its binding energies in an early sample of bilayers differ from r²SCAN+rVV10's by 34% (144 cases, mostly below, and 50% at worst).", "Band edges and gaps weren't checked against measurements. These methods' gaps, HSE06's included, are usually under a free layer's quasiparticle gap."], "layers": [{"layer": "H-MoTe₂", "structure": "trigonal prismatic (H)", "r²SCAN+rVV10": {"own_lattice_constant_A": 3.536, "strain_percent": 0.0, "size_of_its_own_step_V": 0.0}}], "each_layer_against_the_one_below": ["parallel", "parallel", "parallel", "parallel"], "lattice_constant_A": {"r²SCAN+rVV10": 3.536, "LDA": 3.465}, "spacings_from_the_bottom_A": {"r²SCAN+rVV10": [3.565, 3.558, 3.555, 3.565], "LDA": [3.334, 3.343, 3.339, 3.331]}, "potential's_step_mV": {"r²SCAN+rVV10": -108.0, "LDA": -138.6, "HSE06-D3(BJ)": -108.1}, "methods_agree_on_its_sign": "yes", "polarisation_pC_per_m": {"r²SCAN+rVV10": -0.956, "LDA": -1.227, "HSE06-D3(BJ)": -0.957}, "rise_of_the_mean_potential_at_the_atoms_from_each_layer_to_the_next_mV": {"r²SCAN+rVV10": [55.6, -51.3, -54.3, -57.9], "LDA": [75.6, -65.1, -69.1, -79.9], "HSE06": [57.8, -51.7, -54.2, -59.9]}, "electrons_moved_up_across_each_gap_1e12_per_cm2": {"r²SCAN+rVV10": [-1.66, 1.6, 1.59, 1.64]}, "gap_eV": {"r²SCAN+rVV10": 0.963, "LDA": 0.708, "HSE06": 1.294}, "valence_and_conduction_edges_against_the_vacuum_above_eV": {"r²SCAN+rVV10": [-5.06, -4.098], "LDA": [-5.074, -4.367], "HSE06": [-5.208, -3.914]}, "their_places": {"r²SCAN+rVV10": ["Γ, with 0%, 3%, 22%, 52% and 23% on the layers from the bottom", "0.60 of the way from Γ to K, with 14%, 44%, 30%, 10% and 2% on the layers from the bottom"], "HSE06": ["K, with 0%, 0%, 0%, 1% and 99% on the layers from the bottom", "0.60 of the way from Γ to K, with 14%, 43%, 30%, 11% and 2% on the layers from the bottom"]}, "r²SCAN+rVV10_structure": {"cell_A": [[3.0624, -1.7681, 0.0], [3.0624, 1.7681, 0.0], [0.0, 0.0, 45.0]], "fractional_positions": {"Te": "0.0000 0.0000 0.1419; 0.0000 0.0000 0.2218; 0.6667 0.6667 0.3011; 0.6667 0.6667 0.3810; 0.0000 0.0000 0.4601; 0.0000 0.0000 0.5400; 0.3333 0.3333 0.6190; 0.3333 0.3333 0.6989; 0.6667 0.6667 0.7782; 0.6667 0.6667 0.8581", "Mo": "0.3333 0.3333 0.1819; 0.0000 0.0000 0.3410; 0.3333 0.3333 0.5000; 0.6667 0.6667 0.6589; 0.0000 0.0000 0.8181"}}, "run_times": ["r²SCAN+rVV10 relaxation in VASP, 3 runs (3 atoms): 48 to 163 s each on 8 vCPUs (AMD EPYC, Intel Xeon).", "r²SCAN+rVV10 relaxation in VASP (15 atoms): 1,184 s on 16 vCPUs (AMD EPYC).", "r²SCAN+rVV10 single point and bands in VASP (15 atoms): 299 s on 32 vCPUs (AMD EPYC).", "rev-vdW-DF2 relaxation in VASP, 2 runs (3 atoms): 57 to 74 s each on 8 vCPUs (AMD EPYC).", "rev-vdW-DF2 relaxation in VASP (15 atoms): 463 s on 16 vCPUs (AMD EPYC).", "rev-vdW-DF2 single point and bands in VASP (15 atoms): 379 s on 16 vCPUs (AMD EPYC).", "rev-vdW-DF2 single point and bands with spin–orbit coupling in VASP (15 atoms): 1,055 s on 32 vCPUs (AMD EPYC).", "optB86b-vdW relaxation in VASP, 2 runs (3 atoms): 52 to 81 s each on 8 vCPUs (AMD EPYC).", "optB86b-vdW relaxation in VASP (15 atoms): 874 s on 16 vCPUs (Intel Xeon).", "optB86b-vdW single point and bands in VASP (15 atoms): 287 s on 16 vCPUs (AMD EPYC).", "LDA relaxation in VASP, 2 runs (3 atoms): 38 to 40 s each on 8 vCPUs (AMD EPYC).", "LDA relaxation in VASP (15 atoms): 776 s on 16 vCPUs (AMD EPYC).", "LDA single point and bands in VASP (15 atoms): 258 s on 16 vCPUs (AMD EPYC).", "r²SCAN+rVV10 single points with spin in VASP (15 atoms): 1,596 s on 16 vCPUs (AMD EPYC).", "r²SCAN+rVV10 single points of the layers, together and alone, in VASP (15 atoms): 669 s on 16 vCPUs (AMD EPYC).", "HSE06-D3(BJ) single point in VASP (15 atoms): 2,125 s on 32 vCPUs (AMD EPYC)."]}